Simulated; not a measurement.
{"formula": "TiMoN2", "space_group": "P4/mmm", "property": "orbital make-up of the electronic states", "method": {"name": "r²SCAN, with Löwdin's projections of the states", "program": "our DFT code", "known_error": "In our tests on 61 crystals, our DFT code and VASP agreed within 0.05 eV on a centre and 1 point on a share nine times in ten, but another choice of orbitals often changes a share by 10 to 60% of itself, and typically moves a centre by 0.1 eV, or by 0.3 for an early metal's d and 0.7 for a metal's p."}, "notes": ["Our DFT code projects the states on free atoms' orbitals, made orthogonal by Löwdin's method, and our own script averages over energy, so counts and shares are approximate.", "A shell's centre is the mean energy of the middle 80% of its filled states, over all its element's atoms, and its marks are the means around their 10% and 90% points. Its count includes its share of the bonds, so a formally empty shell has one too.", "What a shell has below the lowest energy that is counted, as in the 2s bands of N, O and F, is left out, so its count can be short.", "Energies are from the Fermi level, and states are counted down to −12 eV. A shell may have gaps between its marks, so its centre is a mean and needn't be a level. Weight in a distant band can pull a mark far out, and the centre too.", "Densities of states are of both spins, and are converged to about 5%, except beside narrow peaks and in dips. Those at the Fermi level are averaged over about 0.1 eV, so beside a steep edge they take in its tail.", "The rest of the states lies in shells that aren't named, such as most elements' outer s, or in no orbital, as between the atoms. Most metals' empty p shells aren't projected on, so their neighbours' counts and shares take in part of that weight."], "caution": "The crystal's structure or ground state is in some doubt; see the notes after the results.", "values": {"filled_shells": {"Ti 3d": {"electrons_per_atom": 2.5, "centre_eV": -3.99, "lower_mark_eV": -7.0, "upper_mark_eV": -0.4}, "Mo 4d": {"electrons_per_atom": 4.5, "centre_eV": -4.1, "lower_mark_eV": -7.7, "upper_mark_eV": -0.4}, "N 2p": {"electrons_per_atom": 4.2, "centre_eV": -6.03, "lower_mark_eV": -7.8, "upper_mark_eV": -3.1}}, "states_at_the_fermi_level_per_eV_per_atom": 0.47, "mean_states_per_eV_per_atom_in_ranges_from_the_fermi_level": {"−1.5 to 0 eV": 0.44, "−0.3 to 0 eV": 0.47, "0 to 0.3 eV": 0.48, "0 to 1.5 eV": 0.77}, "shares_at_the_fermi_level_percent": {"Mo 4d": 51, "Ti 3d": 32, "N 2p": 14, "the rest": 3}, "states_at_the_fermi_level_per_eV_per_atom_of_its_element": {"Ti 3d": 0.61, "Mo 4d": 0.96, "N 2p": 0.13}}, "structure": {"cell": {"a": 3.03, "c": 4.3}, "sites": [["Ti", "1a", 0, 0, 0], ["Mo", "1d", 0.5, 0.5, 0.5], ["N", "1b", 0, 0, 0.5], ["N", "1c", 0.5, 0.5, 0]], "relaxed_in": "r²SCAN", "starting_structure": "an ordered model of a disordered alloy, made by putting other elements into a structure from the Materials Project or the Crystallography Open Database and relaxing it with the learned potential PET-OMat"}, "ground_state": {"method": "r²SCAN", "program": "our DFT code", "energy_above_hull_meV_per_atom": 195, "magnetic_order": "antiferromagnetic"}, "notes_on_the_results": {"notes": ["Within 1.5 eV of the Fermi level the density of states, per eV and atom and averaged over about 0.1 eV, is highest (1.31) at +1.30 eV. Within 1.5 eV of the Fermi level it is lowest (0.31) at the lower end of that range.", "The remaining notes are on the crystal's structure and ground state.", "Only some starts reach its moments, and DFT often gives such a metal moments that the real one lacks, so this one's may not be real."]}, "run_times": {"this_property": ["Our DFT code, r²SCAN single point with density of states (8 atoms, 8×8×8 k-mesh, 15×15×15 k-mesh for the density of states, spin-polarised): 13 s on 16 vCPUs (AMD EPYC)."]}}